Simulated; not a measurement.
{"formula": "KMg4(PO4)3", "space_group": "Pnnm", "property": "Bader charges", "method": {"name": "r²SCAN, with Bader's analysis of the density", "program": "our DFT code", "known_error": "In our tests on over 100 crystals, our DFT code's and VASP's mean charges of an element differed by 0.01 e in the median, and by about 0.3 e at most, in perchlorates, where our DFT code's match a calculation with all the electrons."}, "notes": ["A Bader charge is not an oxidation state: in a salt it's usually smaller, and in an alloy it also counts how the atoms share the space.", "Our own script averages the atoms' charges, and gives any maximum of the density on a bond between two like atoms of a non-metal or metalloid to those atoms.", "The remaining notes are on the crystal's structure and ground state.", "The gap in r²SCAN is typically 20 to 30% too narrow, by our tests."], "values": {"mean_charges_e": {"K": 0.89, "Mg": 1.78, "P": 3.88, "O": -1.64}, "mean_basin_volumes_Å3": {"K": 19.9, "Mg": 4.9, "P": 2.7, "O": 15.8}}, "structure": {"cell": {"a": 9.554, "b": 16.392, "c": 6.153}, "sites": [["K", "4g", 0.1979, 0.0358, 0], ["Mg", "4g", 0.0374, 0.5913, 0], ["Mg", "4g", 0.4814, 0.6423, 0], ["Mg", "8h", 0.25, 0.798, 0.2463], ["P", "4g", 0.0436, 0.2222, 0], ["P", "4g", 0.2919, 0.4635, 0], ["P", "4g", 0.4538, 0.166, 0], ["O", "4g", 0.1068, 0.3107, 0], ["O", "4g", 0.1172, 0.7728, 0], ["O", "4g", 0.1329, 0.4791, 0], ["O", "4g", 0.3631, 0.5458, 0], ["O", "4g", 0.3832, 0.2541, 0], ["O", "4g", 0.385, 0.821, 0], ["O", "8h", 0.0924, 0.6214, 0.2968], ["O", "8h", 0.101, 0.1834, 0.2076], ["O", "8h", 0.1629, 0.9104, 0.3028]], "relaxed_in": "r²SCAN", "starting_structure": "a calculated one from the Materials Project"}, "ground_state": {"method": "r²SCAN", "program": "our DFT code", "energy_above_hull_meV_per_atom": 0, "magnetic_order": "none"}, "run_times": {"this_property": ["Our DFT code, r²SCAN single point with Bader charges (80 atoms, 40 k-points): 58 s on 16 vCPUs (Intel Xeon)."]}}